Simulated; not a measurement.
{"series": "Loss of Cl from MCl(NH2)3 as a radical, in the gas", "what_changes": "the central atom, M", "about": "These values are gathered from the members' own records, and the series may have further members that aren't given here. A pair of members is compared in the methods that have both. The methods disagree on it if two put it in opposite orders, each by more than any stated margin, and it's otherwise too close to tell if one is within that margin. Signs are counted likewise. A percentage is null where the mean size is within the margin. Agreement between methods doesn't show that they're right.", "quantities": [{"quantity": "the reaction's enthalpy at 298 K, in kJ/mol", "methods_and_checks": [{"for": ["TiCl(NH2)3", "ZrCl(NH2)3", "HfCl(NH2)3"], "about": "Single points, in Gaussian bases, on PBE0-D3(BJ) structures, with shared vibrational and spin–orbit terms. CCSD(T) is in a triple-zeta basis, with MP2's correction to quadruple zeta. A member may never have been made. The check that follows covers only the members that are marked as within it. On 30 measured transition metals' bond enthalpies (nearly all to F, Cl or methyl, and none of them to Zr or Hf), ωB97M-V is off by a mean of 18 kJ/mol (4.8%), and passes the marks that were set beforehand."}, {"for": ["SiCl(NH2)3", "GeCl(NH2)3", "SnCl(NH2)3"], "about": "Single points, in Gaussian bases, on PBE0-D3(BJ) structures, with shared vibrational and spin–orbit terms. CCSD(T) is in a triple-zeta basis, with MP2's correction to quadruple zeta. A member may never have been made. The check that follows covers only the members that are marked as within it. On 36 measured main-group bond enthalpies (nearly all to H, halogens or alkyls, and none of them to Ga or In), ωB97M-V is off by a mean of 10 kJ/mol (3.1%), and passes the marks that were set beforehand."}], "members": [{"member": "TiCl(NH2)3", "note": "It's within the check.", "ωB97M-V": 428.4, "PBE0-D3(BJ)": 436.5, "r²SCAN-D4": 461.9, "ωB97M(2)": 443.4, "CCSD(T)": 443.4}, {"member": "ZrCl(NH2)3", "ωB97M-V": 512.2, "PBE0-D3(BJ)": 502.6, "r²SCAN-D4": 507.0, "ωB97M(2)": 507.8, "CCSD(T)": 503.1}, {"member": "HfCl(NH2)3", "ωB97M-V": 535.0, "PBE0-D3(BJ)": 522.8, "r²SCAN-D4": 527.1, "ωB97M(2)": 530.8, "CCSD(T)": 527.3}, {"member": "SiCl(NH2)3", "note": "It's within the check.", "ωB97M-V": 507.7, "PBE0-D3(BJ)": 487.2, "r²SCAN-D4": 486.0, "ωB97M(2)": 502.1, "CCSD(T)": 495.2}, {"member": "GeCl(NH2)3", "note": "It's within the check.", "ωB97M-V": 414.9, "PBE0-D3(BJ)": 409.2, "r²SCAN-D4": 403.1, "ωB97M(2)": 417.7, "CCSD(T)": 413.6}, {"member": "SnCl(NH2)3", "note": "It's within the check.", "ωB97M-V": 384.8, "PBE0-D3(BJ)": 376.1, "r²SCAN-D4": 368.7, "ωB97M(2)": 385.2, "CCSD(T)": 379.3}], "agreement": {"margin": 4.0, "all methods": {"on_each_member's_sign": {"agree": 6, "disagree": 0}, "on_each_pair's_order": {"agree": 15, "disagree": 0}}, "PBE0-D3(BJ) against ωB97M-V": {"on_each_member's_sign": {"agree": 6, "disagree": 0}, "on_each_pair's_order": {"agree": 15, "disagree": 0}, "mean_difference": -8.1, "mean_absolute_difference_as_percent_of_the_mean_size": 2.3, "mean_absolute_difference_in_changes_between_members_as_percent_of_their_mean_size": 14.6}, "r²SCAN-D4 against ωB97M-V": {"on_each_member's_sign": {"agree": 6, "disagree": 0}, "on_each_pair's_order": {"agree": 15, "disagree": 0}, "mean_difference": -4.87, "mean_absolute_difference_as_percent_of_the_mean_size": 3.5, "mean_absolute_difference_in_changes_between_members_as_percent_of_their_mean_size": 27.9}, "ωB97M(2) against ωB97M-V": {"on_each_member's_sign": {"agree": 6, "disagree": 0}, "on_each_pair's_order": {"agree": 15, "disagree": 0}, "mean_difference": 0.667, "mean_absolute_difference_as_percent_of_the_mean_size": 1.2, "mean_absolute_difference_in_changes_between_members_as_percent_of_their_mean_size": 11.5}, "CCSD(T) against ωB97M-V": {"on_each_member's_sign": {"agree": 6, "disagree": 0}, "on_each_pair's_order": {"agree": 15, "disagree": 0}, "mean_difference": -3.52, "mean_absolute_difference_as_percent_of_the_mean_size": 1.8, "mean_absolute_difference_in_changes_between_members_as_percent_of_their_mean_size": 14.5}}}, {"quantity": "the length of the bond that breaks, in Å", "methods_and_checks": ["Relaxed in PBE0-D3(BJ), in the DFT code. On 33 measured gas-phase bond lengths, PBE0-D3(BJ) is off by a mean of 0.009 Å (0.5%), and passes the marks that were set beforehand."], "members": [{"member": "TiCl(NH2)3", "PBE0-D3(BJ)": 2.238}, {"member": "ZrCl(NH2)3", "PBE0-D3(BJ)": 2.391}, {"member": "HfCl(NH2)3", "PBE0-D3(BJ)": 2.369}, {"member": "SiCl(NH2)3", "PBE0-D3(BJ)": 2.075}, {"member": "GeCl(NH2)3", "PBE0-D3(BJ)": 2.188}, {"member": "SnCl(NH2)3", "PBE0-D3(BJ)": 2.356}]}]}